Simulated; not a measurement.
{"material": "amorphous Ta₈₈Ba₁₂ oxide", "family": "optical oxide films and glasses", "design": {"base": "Ta", "second": "Ba", "second_percent": 12, "third": null, "third_percent": 0, "fourth": null, "fourth_percent": 0}, "nominal_atomic_percent": {"Ba": 3.61, "O": 69.88, "Ta": 26.51}, "method": "One cell of this glass, which learned potentials quenched from the melt and DFT then relaxed. One cell's values scatter about the glass's. Springs kept the hot anions from pairing. So fast a quench leaves more disorder than a real glass has, and the composition may really crystallise or unmix. VASP then calculated the cells in r²SCAN+rVV10 at one k-point, without spin. A cell counts as relaxed if no force is over 0.15 eV/Å. A learned potential proposes how the ions follow a strain or a field, and directions in which it slides are pinned. That can leave one cell's modulus a fifth too high. The moduli are Voigt's averages, an upper bound. Neighbours are counted within 1.32 times the cation's usual distance to its three nearest anions, and their means are over the cations. The mean bond length averages each kind of bond's median. The formation energy is from the elements' crystals and molecules, whose runs had their own cutoff and k-meshes, with no correction. The electrons' responses are plain r²SCAN's. The spectrum is of independent electrons on a finer mesh, with the empty bands raised by HSE06's shift. Tauc's line is fitted where α is 30,000 to 200,000 per cm, and no gap is given where it ends well below the cells' lowest transitions. The index is at 633 nm, from ε∞ in a finite field, with that spectrum's dispersion.", "check_against_measurements": {"summary": "Against measurements on dense films and bulk glasses of oxides and oxynitrides, this method's mean error, and its root-mean-square error in a change, were: density 1% low and 5% (45 cases); Young's modulus 18% low and 21% (29 cases); index 1% high and 3% (34 cases); dielectric constant κ 3% low and 37% (76 cases); Tauc gap 13% low and 23% (31 cases, and 1 with no value). Over amorphous materials of all sorts, they were 1% high and 2% for 50 bond lengths, and 1% high and 13% for 53 coordination numbers. No formation energy or thermal conductivity was compared.", "properties": {"density": {"bar": "met", "least_change_taken_as_resolved": "12%"}, "Young's modulus": {"bar": "missed, with an error in a change of 21% (23% among films), against a bar of 11% and 64% for predicting no change", "least_change_taken_as_resolved": "26%"}, "refractive index": {"bar": "missed, with an error in a change of 4.1% among films, against a bar of 3.5% and 19% for predicting no change", "least_change_taken_as_resolved": "7%"}, "dielectric constant κ": {"bar": "missed, with an error in a change of 37% (45% among films), against a bar of 15% and 90% for predicting no change", "least_change_taken_as_resolved": "57%"}, "Tauc gap": {"bar": "missed, with an error in a change of 23%, against a bar of 9% and 39% for predicting no change", "least_change_taken_as_resolved": "26%"}, "mean bond length": {"bar": "missed, with an error in a change of 2.7% among films, against a bar of 2% and 22% for predicting no change", "least_change_taken_as_resolved": "4%"}, "mean coordination number": {"bar": "missed, with an error in a change of 13% (15% among films), against a bar of 10% and 69% for predicting no change", "least_change_taken_as_resolved": "17%"}}}, "atoms_in_the_cell": {"Ba": 4, "O": 69, "Ta": 26}, "density_g_per_cm3": 7.539, "youngs_modulus_gpa": 86.876, "mean_coordination": 6.067, "mean_bond_length_angstrom": 2.1, "formation_energy_ev_per_atom": -3.075, "static_dielectric_constant": 17.391, "refractive_index": 2.074, "tauc_gap_ev": 4.643, "bulk_modulus_gpa": 68.558, "shear_modulus_gpa": 33.704, "electronic_dielectric_constant": 4.138, "hse06_gap_between_levels_at_gamma_ev": 4.681, "failures": [], "structure_from_the_learned_potential": {"cubic_cell_side_angstrom": 11.33, "positions_angstrom": {"Ba": [[7.555, 3.55, 3.017], [11.096, 1.038, 5.039], [2.196, 11.043, 9.283], [9.751, 1.877, 9.004]], "O": [[5.691, 3.288, 8.392], [4.04, 1.581, 9.875], [4.311, 9.08, 8.427], [8.733, 5.591, 4.32], [5.274, 5.499, 6.157], [7.663, 2.525, 10.192], [8.628, 4.577, 0.706], [9.947, 3.282, 3.969], [9.232, 4.579, 9.688], [10.167, 5.861, 6.986], [1.629, 5.49, 2.686], [1.097, 8.818, 8.739], [10.376, 8.829, 7.025], [10.143, 2.919, 6.655], [1.931, 1.19, 6.62], [5.999, 8.762, 0.588], [8.891, 9.579, 9.613], [2.72, 3.852, 9.771], [8.037, 1.579, 1.573], [6.898, 5.448, 9.285], [6.489, 10.761, 2.383], [4.088, 3.23, 2.061], [1.566, 2.811, 3.446], [5.275, 4.853, 3.745], [7.943, 4.686, 6.934], [5.707, 0.055, 5.594], [10.328, 6.812, 9.218], [1.752, 6.163, 8.536], [10.996, 2.846, 1.597], [6.64, 8.496, 9.651], [6.206, 5.225, 0.979], [10.744, 7.468, 0.556], [10.652, 5.437, 1.859], [6.695, 7.305, 4.058], [3.625, 1.005, 4.154], [8.102, 7.596, 7.652], [4.435, 6.902, 2.614], [4.468, 2.768, 6.112], [7.022, 1.031, 8.106], [3.454, 10.188, 5.624], [9.127, 11.212, 6.958], [10.327, 0.207, 2.39], [1.971, 7.006, 0.377], [8.27, 0.428, 4.354], [9.035, 8.775, 4.784], [2.037, 2.186, 0.676], [3.826, 9.738, 11.088], [8.44, 6.895, 10.733], [0.845, 9.875, 4.725], [3.423, 4.885, 0.462], [8.268, 7.738, 1.832], [6.965, 9.978, 7.092], [3.976, 9.854, 2.662], [3.283, 7.699, 4.589], [0.004, 0.663, 10.812], [7.138, 2.484, 5.776], [5.571, 3.169, 11.023], [6.062, 0.11, 10.846], [8.558, 10.132, 0.847], [4.012, 6.774, 10.068], [1.549, 8.55, 2.625], [0.185, 4.895, 4.889], [0.461, 5.099, 10.751], [5.264, 8.128, 5.985], [1.654, 0.308, 2.319], [0.85, 7.388, 6.056], [4.178, 0.884, 1.252], [4.326, 0.187, 7.675], [10.695, 7.437, 3.551]], "Ta": [[3.659, 1.052, 6.115], [6.024, 1.565, 9.641], [8.621, 5.906, 8.334], [2.96, 1.735, 2.617], [5.027, 6.692, 4.606], [9.842, 4.452, 5.685], [0.241, 1.122, 1.233], [0.389, 7.359, 7.999], [7.865, 8.629, 11.239], [0.791, 7.017, 1.837], [5.989, 3.814, 6.701], [4.632, 5.212, 1.943], [7.233, 4.335, 10.753], [5.027, 9.76, 6.78], [5.078, 10.56, 1.165], [3.583, 2.911, 11.167], [4.825, 8.419, 10.137], [11.014, 8.484, 5.134], [8.355, 0.031, 2.341], [10.054, 5.766, 11.251], [8.684, 9.406, 7.808], [7.436, 0.595, 6.11], [2.733, 9.309, 3.925], [0.206, 4.15, 3.081], [8.559, 7.345, 3.598], [2.272, 5.681, 10.301]]}}, "structure_relaxed_by_dft": {"cubic_cell_side_angstrom": 11.188, "positions_angstrom": {"Ba": [[7.366, 3.344, 2.897], [10.999, 1.088, 5.105], [2.096, 10.77, 9.144], [9.646, 1.847, 9.028]], "O": [[5.37, 3.19, 8.144], [3.836, 1.439, 9.829], [4.222, 9.077, 8.429], [8.465, 5.535, 4.196], [4.977, 5.512, 6.094], [7.438, 2.5, 9.944], [8.505, 4.47, 0.683], [9.725, 3.232, 3.946], [9.052, 4.475, 9.518], [9.966, 5.791, 6.853], [1.639, 5.442, 2.706], [1.194, 8.509, 8.58], [10.34, 8.675, 6.857], [9.87, 2.869, 6.641], [1.971, 1.213, 6.789], [5.966, 8.653, 0.587], [8.875, 9.431, 9.47], [2.605, 3.67, 9.685], [8.207, 1.496, 1.403], [6.696, 5.332, 9.037], [6.484, 10.67, 2.344], [4.1, 3.228, 2.298], [1.567, 2.749, 3.558], [5.374, 4.968, 3.72], [7.716, 4.711, 6.758], [5.652, 0.091, 5.494], [10.232, 6.667, 9.066], [1.732, 5.854, 8.328], [10.844, 2.696, 1.71], [6.557, 8.39, 9.496], [6.06, 5.218, 0.882], [10.57, 7.376, 0.533], [10.553, 5.333, 1.822], [6.542, 7.495, 3.943], [3.273, 0.606, 4.226], [7.991, 7.565, 7.476], [4.242, 6.878, 2.587], [4.376, 2.757, 5.725], [7.076, 1.135, 7.916], [3.427, 10.095, 5.873], [9.146, 11.12, 6.828], [10.329, 11.177, 2.493], [1.923, 6.902, 0.336], [8.231, 0.517, 4.244], [8.958, 8.722, 4.673], [2.009, 2.162, 0.931], [3.753, 9.59, 11.026], [8.281, 6.701, 10.413], [0.866, 9.907, 4.771], [3.319, 4.744, 0.513], [8.128, 7.486, 1.679], [6.992, 9.952, 6.963], [4.016, 9.776, 2.583], [3.326, 7.938, 4.569], [0.078, 0.55, 10.747], [7.02, 2.552, 5.598], [5.428, 3.099, 10.846], [5.968, 0.089, 10.599], [8.555, 9.911, 0.84], [3.959, 6.612, 9.903], [1.536, 8.492, 2.727], [0.072, 4.832, 4.853], [0.433, 4.951, 10.585], [5.31, 8.027, 6.064], [1.751, 0.161, 2.343], [0.885, 7.236, 5.834], [4.22, 0.985, 1.307], [4.567, 0.415, 7.739], [10.505, 7.349, 3.391]], "Ta": [[3.662, 1.053, 6.147], [5.805, 1.516, 9.33], [8.465, 5.9, 8.239], [2.959, 1.725, 2.72], [4.926, 6.784, 4.558], [9.517, 4.348, 5.608], [0.291, 0.989, 1.318], [0.434, 7.107, 7.773], [7.82, 8.47, 11.052], [0.801, 6.966, 1.847], [5.809, 3.867, 6.516], [4.549, 5.19, 1.962], [7.102, 4.296, 10.556], [5.052, 9.658, 6.808], [5.086, 10.481, 1.097], [3.524, 2.788, 11.092], [4.761, 8.276, 10.069], [10.946, 8.41, 4.955], [8.368, 11.171, 2.3], [9.932, 5.658, 11.089], [8.698, 9.331, 7.643], [7.392, 0.669, 6.004], [2.711, 9.555, 3.876], [0.194, 4.095, 3.091], [8.395, 7.276, 3.498], [2.254, 5.529, 10.143]]}}, "run_times": ["melt and quench on the learned potential PET-MAD-S 1.6 (with VASP's single points, to correct its pressure), 6 runs (97 to 99 atoms): 5,496 to 9,521 s each on 4 vCPUs (AMD EPYC, Intel Xeon).", "r²SCAN+rVV10 relaxation in VASP, 6 runs (97 to 99 atoms): 676 to 3,163 s each on 16 vCPUs (AMD EPYC, Intel Xeon).", "r²SCAN response to a field in VASP, 4 runs (97 to 99 atoms): 1,337 to 3,499 s each on 16 vCPUs (AMD EPYC, Intel Xeon).", "r²SCAN+rVV10 force constants in VASP, 4 runs (97 to 99 atoms): 675 to 1,229 s each on 16 vCPUs (AMD EPYC, Intel Xeon).", "r²SCAN+rVV10 elastic constants in VASP, 6 runs (97 to 99 atoms): 897 to 1,403 s each on 16 vCPUs (AMD EPYC, Intel Xeon).", "HSE06 levels in VASP, 4 runs (97 to 99 atoms): 279 to 482 s each on 16 vCPUs (AMD EPYC, Intel Xeon).", "r²SCAN optical spectrum in VASP, 4 runs (97 to 99 atoms): 706 to 987 s each on 16 vCPUs (AMD EPYC)."]}